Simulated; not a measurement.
{"formula": "AgCrZrS4", "space_group": "P2/m", "property": "phonon spectrum", "method": {"name": "harmonic phonons by finite displacements in r²SCAN", "program": "The DFT code for the forces and phonopy 4.13 for the interpolation, with our own scripts for the force constants and sums", "known_error": "In our tests of r²SCAN on magnetic insulators, mostly with a U, the highest optical frequency at Γ, without any longitudinal shift, was typically 1% from the measured one and at worst 35% (17 crystals), and the entropy, which lacks the spins' part, up to 22% too low (4)."}, "notes": ["The force constants are from frozen waves at 8 distinct wavevectors, on a superlattice that is at least 7 Å across.", "The LO–TO splitting is from Born charges and ε∞ found by perturbation theory with PBEsol+U, on the crystal as relaxed in PBEsol+U, with a U of 2.8 eV on Cr, so the longitudinal modes and the highest frequency are less sure than the rest.", "The optical frequencies at Γ are without the shift of the longitudinal modes.", "On a superlattice under 10 Å across the displacements may be off by 5% or more, since it has few of the long waves on which they rest.", "The sums over the modes are given whether or not the crystal survives to each temperature, and leave out anharmonicity, thermal expansion and the spins' part.", "An instability between the calculated wavevectors could be missed, as could a weak one to a uniform strain.", "The Debye temperature is that of a Debye spectrum with the same mean frequency, and can lie far from the usual one, which rests on the sound waves.", "The dispersion's lines are in the reciprocal axes of the conventional cell, and run from Γ up to the wave that doubles the primitive cell. A point with * is interpolated, which is least sure for the lowest branches, and can make a real mode imaginary. At ζ = 0 the longitudinal modes have their shift for that direction. On a superlattice under 10 Å across, a low mode with * can be off by half or more, as one was in our test of HfVGe.", "Wavevectors q are in the reciprocal axes of the conventional cell.", "The remaining notes are on the crystal's structure and ground state.", "r²SCAN can choose the wrong magnetic order, or give one to a crystal that really has none."], "caution": "The crystal's structure or ground state is in some doubt; see the notes after the results.", "structure": {"cell": {"a": 6.176, "b": 3.613, "c": 6.457, "beta": 91.18}, "sites": [["Ag", "1a", 0, 0, 0], ["Cr", "1c", 0, 0, 0.5], ["Zr", "1h", 0.5, 0.5, 0.5], ["S", "2m", 0.319, 0, 0.2775], ["S", "2n", 0.1568, 0.5, 0.7141]], "relaxed_in": "r²SCAN", "starting_structure": "a calculated one from the Materials Project"}, "values": {"has_imaginary_modes": false, "highest_frequency_cm-1": 374, "optical_frequencies_at_gamma_cm-1": [36, 54, 103, 108, 126, 129, 212, 213, 220, 252, 254, 260, 276, 281, 286, 311, 345, 358], "highest_longitudinal_frequency_at_gamma_cm-1": 361, "frequencies_at_zone_boundary_cm-1": {"q = (0, 0, 1/2)": [21, 31, 33, 57, 80, 98, 102, 118, 124, 210, 216, 228, 247, 254, 259, 273, 285, 288, 299, 357, 367], "q = (1/2, 0, 1/2)": [28, 33, 61, 72, 97, 97, 104, 137, 152, 199, 225, 236, 242, 257, 262, 264, 291, 291, 340, 344, 345], "q = (1/2, 0, 0)": [31, 50, 59, 69, 80, 106, 109, 138, 140, 195, 219, 235, 249, 258, 263, 264, 279, 300, 336, 344, 374], "q = (1/2, 1/2, 0)": [33, 46, 81, 89, 100, 122, 160, 182, 187, 209, 210, 252, 254, 268, 272, 284, 287, 304, 322, 330, 343], "q = (0, 1/2, 1/2)": [33, 47, 78, 89, 116, 132, 173, 189, 199, 207, 222, 258, 258, 263, 266, 276, 299, 306, 319, 328, 331], "q = (0, 1/2, 0)": [49, 51, 76, 90, 105, 137, 176, 189, 203, 203, 224, 258, 259, 260, 268, 272, 302, 305, 316, 327, 333], "q = (1/2, 1/2, 1/2)": [49, 54, 79, 89, 94, 121, 151, 180, 183, 209, 214, 246, 253, 278, 283, 285, 285, 302, 303, 329, 348]}, "dispersion_cm-1": {"(ζ, 0, 0)": {"ζ = 0": [0, 0, 0, 36, 60, 103, 110, 126, 160, 212, 213, 220, 252, 254, 273, 276, 281, 294, 340, 352, 358], "ζ = 1/8*": [15, 19, 34, 38, 64, 104, 109, 123, 161, 209, 215, 220, 250, 256, 269, 273, 283, 296, 339, 349, 362], "ζ = 1/4*": [28, 31, 46, 50, 85, 105, 108, 113, 159, 204, 220, 221, 249, 260, 264, 269, 283, 299, 337, 346, 368], "ζ = 3/8*": [31, 46, 56, 57, 94, 106, 108, 116, 153, 198, 219, 230, 249, 260, 262, 266, 281, 300, 336, 344, 373], "ζ = 1/2": [31, 50, 59, 69, 80, 106, 109, 138, 140, 195, 219, 235, 249, 258, 263, 264, 279, 300, 336, 344, 374]}, "(0, ζ, 0)": {"ζ = 0": [0, 0, 0, 36, 54, 108, 126, 127, 129, 213, 220, 234, 254, 260, 276, 281, 286, 301, 311, 345, 358], "ζ = 1/8*": [28, 33, 37, 63, 83, 107, 125, 131, 143, 212, 224, 244, 254, 261, 271, 283, 283, 306, 308, 340, 354], "ζ = 1/4*": [40, 45, 57, 85, 106, 123, 140, 147, 173, 213, 228, 256, 260, 262, 262, 275, 289, 304, 317, 325, 345], "ζ = 3/8*": [46, 50, 71, 98, 101, 131, 159, 182, 195, 219, 220, 254, 258, 262, 271, 272, 302, 303, 311, 328, 335], "ζ = 1/2": [49, 51, 76, 90, 105, 137, 176, 189, 203, 203, 224, 258, 259, 260, 268, 272, 302, 305, 316, 327, 333]}, "(0, 0, ζ)": {"ζ = 0": [0, 0, 0, 36, 55, 103, 113, 127, 130, 212, 213, 220, 252, 254, 262, 276, 281, 287, 311, 358, 360], "ζ = 1/8*": [7, 12, 27, 36, 55, 102, 113, 127, 128, 211, 214, 221, 251, 254, 262, 275, 280, 288, 310, 357, 362], "ζ = 1/4*": [13, 22, 35, 51, 56, 101, 111, 124, 126, 210, 215, 224, 249, 254, 260, 274, 281, 290, 306, 357, 364], "ζ = 3/8*": [19, 29, 34, 56, 71, 99, 106, 120, 125, 210, 215, 227, 248, 254, 259, 274, 283, 290, 301, 357, 366], "ζ = 1/2": [21, 31, 33, 57, 80, 98, 102, 118, 124, 210, 216, 228, 247, 254, 259, 273, 285, 288, 299, 357, 367]}}, "density_of_states": {"bin_width_cm-1": 20, "percent_of_modes": [0, 4, 7, 4, 6, 7, 5, 5, 2, 3, 7, 5, 9, 12, 9, 5, 6, 5, 1]}, "mean_frequency_cm-1": 201, "mean_frequency_by_element_cm-1": {"Ag": 64, "Cr": 209, "Zr": 148, "S": 247}, "debye_temperature_of_the_mean_frequency_K": 386, "widest_gap_cm-1": 0, "zero_point_energy_meV_per_atom": 37.5, "vibrational_free_energy_meV_per_atom": {"50 K": 37, "100 K": 33, "200 K": 16, "298 K": -12, "600 K": -138, "1000 K": -364}, "vibrational_entropy_J_per_K_mol_atoms": {"50 K": 4.0, "100 K": 10.6, "200 K": 22.5, "298 K": 31.2, "600 K": 47.8, "1000 K": 60.3}, "isochoric_heat_capacity_J_per_K_mol_atoms": {"50 K": 6.2, "100 K": 13.3, "200 K": 20.5, "298 K": 22.7, "600 K": 24.4, "1000 K": 24.7}, "isochoric_specific_heat_at_298_K_J_per_g_K": 0.419, "mean_on_site_force_constant_N_per_m": {"Ag": 34, "Cr": 152, "Zr": 157, "S": 126}, "rms_displacement_along_one_axis_at_298_K_Å": {"Ag": 0.171, "Cr": 0.085, "Zr": 0.1, "S": 0.092}, "rms_displacement_along_one_axis_at_0_K_Å": {"Ag": 0.055, "Cr": 0.044, "Zr": 0.042, "S": 0.05}, "rms_displacement_by_axis_at_298_K_Å": {"Ag": {"a": 0.169, "b": 0.219, "c": 0.108}, "Cr": {"a": 0.085, "b": 0.081, "c": 0.09}, "Zr": {"a": 0.1, "b": 0.085, "c": 0.113}, "S": {"a": 0.092, "b": 0.088, "c": 0.095}}}, "ground_state": {"method": "r²SCAN", "program": "dft", "energy_above_hull_meV_per_atom": 28, "magnetic_order": "antiferromagnetic"}, "notes_on_the_results": {"notes": ["The zone's boundary is listed only where a wave doubles the cell. The softest mode there has 43% of its kinetic energy on S, 40% on Zr and 17% on Cr, and moves the atoms mostly along b.", "The spectrum has no gap wider than 6 cm⁻¹.", "The forces are those of its calculated antiferromagnetic order at 0 K.", "The remaining notes are on the crystal's structure and ground state.", "Another structure of this formula, one from the Materials Project in space group Imma, lies 23 meV per atom below the crystal.", "Without a U, the gap in r²SCAN of a compound with moments on an open d shell can be several times too narrow."]}, "run_times": {"this_property": ["r²SCAN single point, 72 runs (spin-polarised): from 21 s (14 atoms, 192 k-points) to 3.9 min (28 atoms, 96 k-points) on 16 vCPUs, summing to 1.7 h.", "PBEsol+U single point, 3 runs (14 atoms, spin-polarised): from 9 s (24 k-points, light settings) to 15 s (40 k-points) on 4 vCPUs (AMD EPYC), summing to 34 s.", "PBEsol+U single point, 2 runs (14 atoms, spin-polarised): 9 s (126 k-points) and 17 s (192 k-points) on 16 vCPUs.", "PBEsol+U relaxation (14 atoms, 72 k-points, spin-polarised, 6 steps): 15 s on 16 vCPUs (AMD EPYC).", "PBEsol+U search for the lowest filling of the orbitals (14 atoms, 8 k-points, spin-polarised, light settings): 11 s on 4 vCPUs (Intel Xeon).", "PBEsol+U single point with band energies, 2 runs (14 atoms, 126 k-points, spin-polarised): 14 s (bands at 30 k-points) and 22 s (bands at 159 k-points) on 16 vCPUs (AMD EPYC).", "PBEsol+U DFPT permittivity and Born charges with their ground state (14 atoms, 126 k-points, 308-point k-mesh for the density and further k-points of its own for the field's response, spin-polarised): 4.3 min on 16 vCPUs (AMD EPYC).", "phonopy, phonon spectrum and thermal properties from given force constants (7 atoms): 2 s on 4 vCPUs (AMD EPYC).", "phonopy, phonon density of states from given force constants (7 atoms): 2 s on 4 vCPUs (AMD EPYC).", "phonopy, phonon dispersion from given force constants (7 atoms): 2 s on 4 vCPUs (AMD EPYC).", "Together these used 29 vCPU-hours."]}}